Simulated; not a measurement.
{"series": "Ions by the loss of Cl from SiClIX, in the gas", "what_changes": "the ligand X", "about": "These values are gathered from the members' own records, and the series may have further members that aren't given here. A pair of members is compared in the methods that have both. The methods disagree on it if two put it in opposite orders, each by more than any stated margin, and it's otherwise too close to tell if one is within that margin. Signs are counted likewise. A percentage is null where the mean size is within the margin. Agreement between methods doesn't show that they're right.", "quantities": [{"quantity": "the threshold at 0 K of dissociative attachment, with the electron on what is lost, in eV", "methods_and_checks": ["A threshold is the least energy that an electron has to bring for the parts at rest, with no barrier or resonance calculated, and a negative one means that the step gives out energy. Single points in PySCF, in a triple-zeta basis with diffuse functions (quadruple zeta for CCSD(T)), on ωB97X-D3(BJ) structures, with a shared spin–orbit shift and, unless the value is vertical, zero-point energy. A member may never have been made. Each ion has the lowest form that any start reached. Other isomers weren't searched for, and may lie lower. Thresholds of attachment aren't checked against measurements."], "members": [{"member": "e⁻ + SiHClI → SiHI + Cl⁻ (X = H)", "ωB97M-V": -0.35, "PBE0-D3(BJ)": -0.04, "r²SCAN-D4": 0.05, "B2GP-PLYP-D3(BJ)": -0.18, "CCSD(T)": -0.28}, {"member": "e⁻ + SiFClI → SiFI + Cl⁻ (X = F)", "ωB97M-V": -0.86, "PBE0-D3(BJ)": -0.52, "r²SCAN-D4": -0.43, "B2GP-PLYP-D3(BJ)": -0.66, "CCSD(T)": -0.73}, {"member": "e⁻ + SiClBrI → SiBrI + Cl⁻ (X = Br)", "ωB97M-V": -0.77, "PBE0-D3(BJ)": -0.47, "r²SCAN-D4": -0.4, "B2GP-PLYP-D3(BJ)": -0.6, "CCSD(T)": -0.68}], "agreement": {"margin": 0.05, "all methods": {"on_each_member's_sign": {"agree": 2, "disagree": 0, "too_close_to_tell": 1}, "on_each_pair's_order": {"agree": 2, "disagree": 0, "too_close_to_tell": 1}}, "PBE0-D3(BJ) against ωB97M-V": {"on_each_member's_sign": {"agree": 2, "disagree": 0, "too_close_to_tell": 1}, "on_each_pair's_order": {"agree": 2, "disagree": 0, "too_close_to_tell": 1}, "mean_difference": 0.317, "mean_absolute_difference_as_percent_of_the_mean_size": 48.0, "mean_absolute_difference_in_changes_between_members_as_percent_of_their_mean_size": 7.8}, "r²SCAN-D4 against ωB97M-V": {"on_each_member's_sign": {"agree": 2, "disagree": 0, "too_close_to_tell": 1}, "on_each_pair's_order": {"agree": 2, "disagree": 0, "too_close_to_tell": 1}, "mean_difference": 0.4, "mean_absolute_difference_as_percent_of_the_mean_size": 60.6, "mean_absolute_difference_in_changes_between_members_as_percent_of_their_mean_size": 11.8}, "B2GP-PLYP-D3(BJ) against ωB97M-V": {"on_each_member's_sign": {"agree": 3, "disagree": 0}, "on_each_pair's_order": {"agree": 3, "disagree": 0}, "mean_difference": 0.18, "mean_absolute_difference_as_percent_of_the_mean_size": 27.3, "mean_absolute_difference_in_changes_between_members_as_percent_of_their_mean_size": 5.9}, "CCSD(T) against ωB97M-V": {"on_each_member's_sign": {"agree": 3, "disagree": 0}, "on_each_pair's_order": {"agree": 2, "disagree": 0, "too_close_to_tell": 1}, "mean_difference": 0.0967, "mean_absolute_difference_as_percent_of_the_mean_size": 14.6, "mean_absolute_difference_in_changes_between_members_as_percent_of_their_mean_size": 11.8}}}, {"quantity": "the threshold at 0 K of dissociative ionisation, in eV", "methods_and_checks": ["A threshold is the least energy that an electron has to bring for the parts at rest, with no barrier or resonance calculated, and a negative one means that the step gives out energy. Single points in PySCF, in a triple-zeta basis with diffuse functions (quadruple zeta for CCSD(T)), on ωB97X-D3(BJ) structures, with a shared spin–orbit shift and, unless the value is vertical, zero-point energy. A member may never have been made. Each ion has the lowest form that any start reached. Other isomers weren't searched for, and may lie lower. The check that follows covers only the members that are marked as within it. On 16 measured thresholds of dissociative ionisation (of halomethanes, three hydrides and three carbonyls), ωB97M-V is off by a mean of 0.25 eV (2.1%), which passes the limit of 3% that was set beforehand, as do its trends."], "members": [{"member": "e⁻ + SiHClI → SiHI⁺ + Cl + 2 e⁻ (X = H)", "ωB97M-V": 12.04, "PBE0-D3(BJ)": 12.12, "r²SCAN-D4": 12.16, "B2GP-PLYP-D3(BJ)": 11.97, "CCSD(T)": 12.02}, {"member": "e⁻ + SiFClI → SiFI⁺ + Cl + 2 e⁻ (X = F)", "ωB97M-V": 12.2, "PBE0-D3(BJ)": 12.32, "r²SCAN-D4": 12.35, "B2GP-PLYP-D3(BJ)": 12.18, "CCSD(T)": 12.22}, {"member": "e⁻ + SiClBrI → SiBrI⁺ + Cl + 2 e⁻ (X = Br)", "ωB97M-V": 11.81, "PBE0-D3(BJ)": 11.87, "r²SCAN-D4": 11.88, "B2GP-PLYP-D3(BJ)": 11.75, "CCSD(T)": 11.79}], "agreement": {"margin": 0.05, "all methods": {"on_each_member's_sign": {"agree": 3, "disagree": 0}, "on_each_pair's_order": {"agree": 3, "disagree": 0}}, "PBE0-D3(BJ) against ωB97M-V": {"on_each_member's_sign": {"agree": 3, "disagree": 0}, "on_each_pair's_order": {"agree": 3, "disagree": 0}, "mean_difference": 0.0867, "mean_absolute_difference_as_percent_of_the_mean_size": 0.7, "mean_absolute_difference_in_changes_between_members_as_percent_of_their_mean_size": 15.4}, "r²SCAN-D4 against ωB97M-V": {"on_each_member's_sign": {"agree": 3, "disagree": 0}, "on_each_pair's_order": {"agree": 3, "disagree": 0}, "mean_difference": 0.113, "mean_absolute_difference_as_percent_of_the_mean_size": 0.9, "mean_absolute_difference_in_changes_between_members_as_percent_of_their_mean_size": 20.5}, "B2GP-PLYP-D3(BJ) against ωB97M-V": {"on_each_member's_sign": {"agree": 3, "disagree": 0}, "on_each_pair's_order": {"agree": 3, "disagree": 0}, "mean_difference": -0.05, "mean_absolute_difference_as_percent_of_the_mean_size": 0.4, "mean_absolute_difference_in_changes_between_members_as_percent_of_their_mean_size": 12.8}, "CCSD(T) against ωB97M-V": {"on_each_member's_sign": {"agree": 3, "disagree": 0}, "on_each_pair's_order": {"agree": 3, "disagree": 0}, "mean_difference": -0.00667, "mean_absolute_difference_as_percent_of_the_mean_size": 0.2, "mean_absolute_difference_in_changes_between_members_as_percent_of_their_mean_size": 10.3}}}, {"quantity": "the threshold at 0 K of dissociative attachment, with the electron on what remains, in eV", "methods_and_checks": ["A threshold is the least energy that an electron has to bring for the parts at rest, with no barrier or resonance calculated, and a negative one means that the step gives out energy. Single points in PySCF, in a triple-zeta basis with diffuse functions (quadruple zeta for CCSD(T)), on ωB97X-D3(BJ) structures, with a shared spin–orbit shift and, unless the value is vertical, zero-point energy. A member may never have been made. Each ion has the lowest form that any start reached. Other isomers weren't searched for, and may lie lower. Thresholds of attachment aren't checked against measurements."], "members": [{"member": "e⁻ + SiHClI → SiHI⁻ + Cl (X = H)", "ωB97M-V": 1.83, "PBE0-D3(BJ)": 1.88, "r²SCAN-D4": 1.94, "B2GP-PLYP-D3(BJ)": 1.89, "CCSD(T)": 1.77}, {"member": "e⁻ + SiFClI → SiFI⁻ + Cl (X = F)", "ωB97M-V": 1.65, "PBE0-D3(BJ)": 1.72, "r²SCAN-D4": 1.82, "B2GP-PLYP-D3(BJ)": 1.71, "CCSD(T)": 1.64}, {"member": "e⁻ + SiClBrI → SiBrI⁻ + Cl (X = Br)", "ωB97M-V": 1.28, "PBE0-D3(BJ)": 1.34, "r²SCAN-D4": 1.41, "B2GP-PLYP-D3(BJ)": 1.32, "CCSD(T)": 1.22}], "agreement": {"margin": 0.05, "all methods": {"on_each_member's_sign": {"agree": 3, "disagree": 0}, "on_each_pair's_order": {"agree": 3, "disagree": 0}}, "PBE0-D3(BJ) against ωB97M-V": {"on_each_member's_sign": {"agree": 3, "disagree": 0}, "on_each_pair's_order": {"agree": 3, "disagree": 0}, "mean_difference": 0.06, "mean_absolute_difference_as_percent_of_the_mean_size": 3.8, "mean_absolute_difference_in_changes_between_members_as_percent_of_their_mean_size": 3.6}, "r²SCAN-D4 against ωB97M-V": {"on_each_member's_sign": {"agree": 3, "disagree": 0}, "on_each_pair's_order": {"agree": 3, "disagree": 0}, "mean_difference": 0.137, "mean_absolute_difference_as_percent_of_the_mean_size": 8.6, "mean_absolute_difference_in_changes_between_members_as_percent_of_their_mean_size": 10.9}, "B2GP-PLYP-D3(BJ) against ωB97M-V": {"on_each_member's_sign": {"agree": 3, "disagree": 0}, "on_each_pair's_order": {"agree": 3, "disagree": 0}, "mean_difference": 0.0533, "mean_absolute_difference_as_percent_of_the_mean_size": 3.4, "mean_absolute_difference_in_changes_between_members_as_percent_of_their_mean_size": 3.6}, "CCSD(T) against ωB97M-V": {"on_each_member's_sign": {"agree": 3, "disagree": 0}, "on_each_pair's_order": {"agree": 3, "disagree": 0}, "mean_difference": -0.0433, "mean_absolute_difference_as_percent_of_the_mean_size": 2.7, "mean_absolute_difference_in_changes_between_members_as_percent_of_their_mean_size": 9.1}}}]}